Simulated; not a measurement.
{"property": "capture of carriers at a defect's level", "host": "α-quartz SiO₂", "formula": "SiO2", "space_group": "P3_221", "defect": "S on a site of O next to Sn on a site of Si", "symbol": "S_O–Sn_Si", "level": "(+3/+2)", "method": "Every value is calculated by DFT, and not measured, in our plane-wave PAW DFT code. Each is under its method's name: the screened hybrid HSE06; DD-r²SCAN, which is r²SCAN with a share of 1/ε∞ = 0.417 of unscreened exact exchange; the middle-range hybrid HISS; or plain r²SCAN, whose gap is too narrow. The cell has 144 sites, on r²SCAN's lattice, with one mean-value k-point and smooth cutoffs centred on 510 eV (HSE06 and HISS) and 540 eV (DD-r²SCAN and r²SCAN). Each charge's start came from a search of many sites, shapes and spins in r²SCAN and HSE06, on an earlier build. HSE06 relaxed those starts. To find two states that a downhill path joins, one charge's structure is then given the other charge and relaxed. Each method relaxed both states at those spins, and followed each along the line through the minima, with closed shells kept unpolarised. Lower electronic states were searched for at both minima's structures, and not at the other points. The points take a looser SCF tolerance than the default, which moved a test's energy by under 0.2 meV. Where the carrier leaves its orbital on the defect, the difference of the two curves is extended as a straight line. Levels have Kumagai and Oba's correction (Phys. Rev. B 89, 195205), and count from that method's own band edges. The ions beyond the cell are added, as a second vibration that a point charge displaces, to the relaxation energies, Huang–Rhys factors, light, barriers and cross-sections. Cross-sections follow Alkauskas, Yan and Van de Walle (Phys. Rev. B 90, 075202), on each method's anharmonic curves. All take HSE06's electron–phonon coupling with the bands within 26 meV of the edge, uncorrected for the cell's charge, and a point charge's Sommerfeld factor at HSE06's harmonic mean mass. That analysis is by our own code. There is no spin–orbit coupling, dispersion term, vibrational entropy or narrowing of the gap by vibrations.", "lab_check": {"result": "This kind missed most of the marks that were set before it was compared with measurements. Only its levels passed. The figures are HSE06's, mostly for Si, Ge and GaN, and no gate oxide or silicon nitride was checked.", "levels": "Passed in HSE06 and DD-r²SCAN, and missed in the other two. 55 of 57 were found, and missed by 0.13 eV on average (10% of the gap), and by up to 0.67. DD-r²SCAN's missed by 0.13, HISS's by 0.18 and r²SCAN's by 0.28. Differences within a host missed by 0.14 eV, which is 90% of their mean size, though those over 0.2 eV had the right sign in 93% of pairs. The only three in oxides (Ga₂O₃ and ZnO) were all about 0.4 eV too shallow (34 to 71% of their depth). HSE06's gaps of GaN and AlN are 8% too narrow, and the other hybrids' 5 to 16% too wide. Oxides' gaps may be further off.", "relaxation_energies": "Missed. 20 were too large by 0.17 eV on average (53% of the measured mean), as an offset and not a factor, and the other hybrids' were larger still. In GaN about 0.07 eV of that comes from how the measured ones are defined. Changes within a host were good to 28%, and those over 0.1 eV had the right sign in 96% of pairs. Ten phonon energies were 37% too low, largely as they leave out the ions beyond the cell.", "light": "Missed. All 16 energies were too low, by 0.45 eV on average (17%; DD-r²SCAN's missed by 12% and HISS's by 11%) and by up to 1.3 in ZnO, though changes over 0.2 eV within a host all had the right sign. Ten widths in GaN were within 11% on average, but their order was unreliable.", "cross_sections": "Missed badly. 30 of 44 got a value. The 16 that release under three times their relaxation energy were off by a median factor of 10, and by up to 10⁵. The other 14 were off by a median factor of about 6,000, and by up to 10¹⁰ or more, nearly all too low, as were all 7 at attractive centres.", "barriers": "Missed. The cross-sections' own had a value for only 11, which missed by 0.02 eV on average, or as much as their size. Of the 16 classical barriers on the curves, 8 were under 0.1 eV, and the rest were 0.12 to 2.3 eV. So a high barrier or a small cross-section here doesn't show that the real capture is slow."}, "known_error": "A random sample, of 69 levels of 25 defects, was repeated in HSE06 in a cell about twice as large, at one k-point. In gaps over 2 eV the levels moved by 0.3% of the gap on average, the relaxation energies by 1.5% of their mean and the barriers by 5% of theirs. In narrower gaps those were 1.3%, 7% and 27%, the last mostly in a few cases. Cross-sections typically moved under twofold, but at worst by over 10⁵ (in Ge). By the later, fuller set of those repeats, about one in nine distances between the minima, and one in seven Huang–Rhys factors, moved by 10% or more. Searching 26 crossings in all coordinates changed their barriers by about 20% of their mean, and lowered 5 by over 0.1 eV. In a small cell, VASP's HSE06 repeated 172 sums of the two relaxation energies to 0.3% of their mean in the wider gaps, and to 0.5% in the narrower. In one more it ended in another electronic state, and was 55% higher. A barrier that rests on an extended curve is rough. Searching 61 defects again, with three times the random moves, found a lower state at 7 of their 183 stable charges (4%).", "definitions": "Q is the mass-weighted distance along the straight line from the higher charge's minimum (x = 0) to the lower's (x = 1). A charge's relaxation energy is its energy at the other's structure above its own minimum. Its phonon energy is from the cell's curvature along Q about that minimum, and its Huang–Rhys factor counts the phonons in its relaxation. A barrier on the curves is the least classical energy at which the two states meet, with the carrier at its band's edge. Tunnelling or a crossing off the line can make a real activation energy far lower, and a repulsive centre's field adds to it. Marcus's is (released − λ)²/4λ, for the mean relaxation energy λ, where the two are within twofold. A capture is inverted if it releases more than the final charge's relaxation energy. Light's energies are vertical ones, between the level and that band's edge. They're given where they lie in the gap and both charges keep the carrier on the defect, and don't show that it glows. A width is at half height, for a Gaussian. It takes one vibration along the line for all those in the cell, and so is narrower than they would give wherever soft and stiff ones both take part. A cross-section is for direct capture by many phonons alone, into one final structure, and is the coefficient over √(3kT/m), with the density-of-states mass. It leaves out capture through excited or hydrogen-like states, other vibrations, Auger capture and light, so a real one can be far larger. The carrier is taken to be in its band, though many oxides trap holes by themselves. A host's atom between the sites, with an empty site beside it, has sometimes just swung aside by about 1 Å, with its bonds whole. A small v is a vacancy.", "notes_with_values_in_HSE06_unless_they_name_another_method": ["Some of these results are doubtful; see the notes after them."], "band_gap_eV": {"HSE06": 7.82, "DD-r²SCAN": 10.58, "HISS": 8.97, "r²SCAN": 6.61}, "level_above_valence_band_eV": {"HSE06": 1.61, "DD-r²SCAN": 3.3, "HISS": 2.23, "r²SCAN": 0.8}, "distance_between_the_minima_u½Å": {"HSE06": 4.84, "DD-r²SCAN": 5.25, "HISS": 5.11, "r²SCAN": 4.58}, "longest_move_of_an_atom_Å": {"HSE06": 0.31, "DD-r²SCAN": 0.33, "HISS": 0.31, "r²SCAN": 0.29}, "part_of_each_relaxation_energy_from_ions_beyond_the_cell_eV": 0.33, "states": [{"charge": 3, "net_spin_μB": 1, "structure_in_HSE06": "One S lies between the sites, with 2 O at 1.54 to 1.55 Å. One Sn lies between the sites, with 3 O at 1.91 to 2.24 Å and 1 Si at 2.63 Å. A 4-fold site of Si is empty, 1.50 Å from the S and 2.04 Å from the Sn. A 2-fold site of O is empty, 2.87 Å from the S and 1.41 Å from the Sn. The two empty sites are 1.62 Å apart. Those two atoms are 3.53 Å apart.", "relaxation_energy_eV": {"HSE06": 1.53, "DD-r²SCAN": 1.68, "HISS": 1.64, "r²SCAN": 1.4}, "phonon_energy_meV": {"HSE06": 22, "DD-r²SCAN": 22, "HISS": 22, "r²SCAN": 22}, "Huang_Rhys_factor": {"HSE06": 57.0, "DD-r²SCAN": 65.0, "HISS": 63.0, "r²SCAN": 51.0}}, {"charge": 2, "net_spin_μB": 0, "structure_in_HSE06": "One S lies between the sites, with 2 O at 1.65 to 1.68 Å. One Sn lies between the sites, with 3 O at 1.89 to 2.37 Å and 1 Si at 2.60 Å. A 4-fold site of Si is empty, 1.47 Å from the S and 1.74 Å from the Sn. A 2-fold site of O is empty, 2.84 Å from the S and 1.18 Å from the Sn. The two empty sites are 1.62 Å apart. Those two atoms are 3.20 Å apart.", "relaxation_energy_eV": {"HSE06": 1.49, "DD-r²SCAN": 1.58, "HISS": 1.56, "r²SCAN": 1.4}, "phonon_energy_meV": {"HSE06": 21, "DD-r²SCAN": 20, "HISS": 21, "r²SCAN": 22}, "Huang_Rhys_factor": {"HSE06": 57.0, "DD-r²SCAN": 64.0, "HISS": 62.0, "r²SCAN": 51.0}}], "electron_capture": {"reaction": "S_O–Sn_Si(+3) + e⁻ → S_O–Sn_Si(+2)", "centre": "attractive", "energy_released_eV": {"HSE06": 6.21, "DD-r²SCAN": 7.28, "HISS": 6.74, "r²SCAN": 5.81}, "barrier_rests_on_an_extended_curve_in": "HSE06 and r²SCAN", "barrier_on_the_curves_eV": {"HSE06": "over 2.5", "DD-r²SCAN": "over 2.5", "HISS": "over 2.5", "r²SCAN": "over 2.5"}, "Marcus's_barrier_eV": {"HSE06": "over 2.5", "DD-r²SCAN": "over 2.5", "HISS": "over 2.5", "r²SCAN": "over 2.5"}, "emitted_light_eV": {"HSE06": 4.72, "DD-r²SCAN": 5.7, "HISS": 5.18, "r²SCAN": 4.41}, "its_width_at_0_K_eV": {"HSE06": 0.59, "DD-r²SCAN": 0.6, "HISS": 0.6, "r²SCAN": 0.58}, "absorbed_light_that_frees_the_carrier_eV": {"HSE06": 7.74, "DD-r²SCAN": 8.96, "HISS": 8.38}, "doubts_on_the_cross_section": "In HSE06 the capture releases over three times its relaxation energy, where one vibration gives far too little, and other routes usually take over. An attractive centre often captures much faster through its hydrogen-like states.", "direct_multiphonon_cross_section_at_300_K_cm²": {"HSE06": "under 1e-24", "DD-r²SCAN": "under 1e-24", "HISS": "under 1e-24", "r²SCAN": "under 1e-24"}, "in_HSE06": {"coupling_eV_per_u½Å": 0.0076, "coupling_taken_at": "S_O–Sn_Si(+2)", "Sommerfeld_factor_at_300_K": 76.0}}, "hole_capture": {"reaction": "S_O–Sn_Si(+2) + h⁺ → S_O–Sn_Si(+3)", "centre": "repulsive", "energy_released_eV": {"HSE06": 1.61, "DD-r²SCAN": 3.3, "HISS": 2.23, "r²SCAN": 0.8}, "barrier_on_the_curves_eV": {"HSE06": 0.0, "HISS": 0.06, "r²SCAN": 0.07}, "Marcus's_barrier_eV": {"HSE06": 0.0, "DD-r²SCAN": 0.43, "HISS": 0.06, "r²SCAN": 0.07}, "emitted_light_eV": {"HSE06": 0.09, "DD-r²SCAN": 1.62, "HISS": 0.59}, "its_width_at_0_K_eV": {"DD-r²SCAN": 0.61}, "absorbed_light_that_frees_the_carrier_eV": {"HSE06": 3.1, "DD-r²SCAN": 4.88, "HISS": 3.8, "r²SCAN": 2.2}, "doubts_on_the_cross_section": "A point charge overstates the repulsion of so heavy or weakly screened a carrier.", "direct_multiphonon_cross_section_at_300_K_cm²": {"HSE06": "under 1e-24", "DD-r²SCAN": "under 1e-24", "HISS": "under 1e-24", "r²SCAN": "under 1e-24"}, "in_HSE06": {"coupling_eV_per_u½Å": 0.0042, "coupling_taken_at": "S_O–Sn_Si(+3)", "Sommerfeld_factor_at_300_K": 9.7e-17}}, "agreement_between_methods": {"the_level_lies": {"in the gap's lower half": "HSE06, DD-r²SCAN, HISS and r²SCAN"}, "the_lower_barrier_on_the_curves_is": {"the hole's": "HSE06, DD-r²SCAN, HISS and r²SCAN"}, "the_electron's_capture_is": {"inverted": "HSE06, DD-r²SCAN, HISS and r²SCAN"}, "the_hole's_capture_is": {"inverted": "HSE06, DD-r²SCAN and HISS", "not inverted": "r²SCAN"}, "range_of_λ_among_the_hybrids_as_percent_of_its_mean": 8}, "atoms_in_HSE06": {"orbital_that_takes_the_carrier": "By Löwdin's projections at x = 0.5 and one k-point, which can make like atoms differ, it has 68% on S1 (mostly p), 13% on O2 (mostly p) and 11% on O1 (mostly p), and 0% on the half of the atoms that is furthest from the defect.", "bonds_and_near_distances_that_change_most_Å_from_+3_to_+2": ["O1–Sn1 2.887 → 2.369", "O5–Sn1 2.244 → 2.504", "O4–Sn1 2.210 → 2.350", "O1–S1 1.550 → 1.680", "O2–S1 1.542 → 1.646", "O2–Si2 1.747 → 1.689"], "columns": "atom | place at x = 0, in Å from the defect's middle | move to x = 1, in Å | moments at x = 0 and 1, in μB | Bader charges likewise", "nearest_atoms": ["S1 | -1.84 -0.34 0.51 | 0.04 -0.05 -0.01 | 0.60 0.00 | 1.99 1.21", "Sn1 | 1.63 0.05 0.00 | -0.30 -0.05 -0.02 | 0.00 0.00 | 1.54 1.55", "O1 | -1.00 -0.92 -0.66 | 0.28 -0.07 0.01 | 0.15 0.00 | -1.43 -1.41", "O2 | -1.17 1.03 0.75 | 0.13 0.03 -0.04 | 0.15 0.00 | -1.43 -1.43", "O3 | 0.89 -0.76 1.56 | 0.11 0.05 0.14 | 0.01 0.00 | -1.44 -1.44", "Si1 | 1.24 2.11 -1.59 | 0.00 -0.02 0.03 | 0.00 0.00 | 3.15 3.13", "O4 | 3.45 -1.14 -0.39 | -0.10 0.02 -0.04 | 0.00 0.00 | -1.61 -1.63", "O5 | 3.48 0.90 0.96 | -0.04 0.04 0.00 | 0.00 0.00 | -1.63 -1.66", "Si2 | -1.35 2.14 2.08 | 0.05 -0.06 -0.06 | 0.01 0.00 | 3.34 3.34"]}, "curves_in_HSE06": {"columns": "x | Q in u½Å | the cell's energy in eV above its own minimum, of S_O–Sn_Si(+3) | of S_O–Sn_Si(+2). Brackets mark a point that the curve leaves out, as one charge's electrons are changing their state there or before it, and a dash one that wasn't obtained.", "points": ["-1.26 | -6.11 | 2.621 | (6.183)", "-0.95 | -4.61 | 1.419 | (4.560)", "-0.65 | -3.12 | 0.619 | 3.222", "-0.33 | -1.61 | 0.156 | 2.070", "0.00 | 0.00 | 0.000 | 1.153", "0.25 | 1.21 | 0.081 | 0.650", "0.50 | 2.42 | 0.312 | 0.293", "0.75 | 3.63 | 0.684 | 0.075", "1.00 | 4.84 | 1.195 | 0.000", "1.34 | 6.50 | 2.139 | 0.163", "1.65 | 7.96 | (3.236) | 0.644", "1.92 | 9.27 | (4.367) | 1.453", "2.17 | 10.48 | – | 2.663"]}, "host_crystal": {"primitive_cell_Å": ["4.9192 0.0000 0.0000", "-2.4596 4.2602 0.0000", "0.0000 0.0000 5.4160"], "supercell_matrix": [[-2, 1, 0], [-2, -3, 0], [2, 1, 2]], "nearest_image_Å": 13, "means_over_directions_in_r²SCAN": {"optical_permittivity": 2.4, "static_permittivity": 4.5, "mean_longitudinal_optical_phonon_meV": 124}, "masses_of_one_band_and_valley_in_HSE06": {"electron": {"density_of_states": 0.49, "harmonic_mean": 0.49}, "hole": {"density_of_states": 4.2, "harmonic_mean": 3.0}}}, "notes_on_the_results": {"notes_with_values_in_HSE06_unless_they_name_another_method": ["In S_O–Sn_Si(+3), S has left its site.", "In S_O–Sn_Si(+3), Sn has left its site.", "This S_O–Sn_Si(+2) lies 0.28 eV above the lowest that was found at that charge, and so is metastable. The level between the two charges' lowest states is at 1.33 eV from the valence band's edge.", "In S_O–Sn_Si(+2), S has left its site.", "In S_O–Sn_Si(+2), Sn has left its site.", "S_O–Sn_Si(+2) is never the lowest charge (a negative U), by at least 0.24 eV: +3 and +1 are equal at 1.09 eV from the valence band's edge.", "In HSE06, DD-r²SCAN, HISS and r²SCAN the charge correction of S_O–Sn_Si(+3) is large or fits poorly, so the level is less sure.", "A level that involves a strongly relaxed state can depend on the cell. "]}, "run_times": ["HSE06 relaxation and search for lower electronic states in our DFT code, 4 runs (144 atoms): 18 to 27 s each on one H100.", "HSE06 in our DFT code: both charges' relaxations, the points of both curves, and the searches for lower electronic states (144 atoms): 131 s on one H100.", "HSE06 relaxation of the perfect supercell, and band edges in the primitive cell, in our DFT code (144 atoms): 15 s on one H200.", "HSE06 electron–phonon couplings with the band edges in our DFT code (144 atoms): 111 s on one H100.", "DD-r²SCAN in our DFT code: both charges' relaxations, the points of both curves, and the searches for lower electronic states (144 atoms): 212 s on one H100.", "DD-r²SCAN relaxation of the perfect supercell, and band edges in the primitive cell, in our DFT code (144 atoms): 14 s on one H200.", "HISS in our DFT code: both charges' relaxations, the points of both curves, and the searches for lower electronic states (144 atoms): 194 s on one H100.", "HISS relaxation of the perfect supercell, and band edges in the primitive cell, in our DFT code (144 atoms): 24 s on one H200.", "r²SCAN in our DFT code: both charges' relaxations, the points of both curves, and the searches for lower electronic states (144 atoms): 539 s on 32 vCPUs (Intel Xeon 6975P-C).", "r²SCAN relaxation of the perfect supercell, and band edges in the primitive cell, in our DFT code (144 atoms): 10 s on 32 vCPUs (AMD EPYC)."]}